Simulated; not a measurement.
{"formula": "C14H32Br6P2Se", "space_group": "P-1", "property": "refractive index and optical absorption", "method": {"name": "r²SCAN+rVV10 by independent particles, moved to HSE06's gap, without excitons, local fields, phonons or spin–orbit coupling", "program": "dft", "known_error": "In our tests on three crystals of molecules or rare-gas atoms the refractive index was 6 to 9% too high, partly because their relaxed cells are denser than the measured ones."}, "notes": ["Local fields, which are strong in a molecule or a molecular ion, would lower the index most along its bonds, and can halve the birefringence.", "The onsets rest on HSE06's gap, which is too narrow in such crystals, and leave out excitons, which lower a real edge and so take back much of that error, or reverse it. In our two tests, that gap lay 0.3 and 0.4 eV above the measured edge of absorption.", "Coordinates of k are in the reciprocal axes of the conventional cell.", "The remaining notes are on the crystal's structure and ground state.", "In a crystal of molecules, the gap in r²SCAN+rVV10 was typically 35 to 45% narrower than by G₀W₀ in our tests."], "values": {"refractive_index_at_long_wavelengths": 1.86, "electronic_permittivity": 3.46, "refractive_index_at_589_nm": 1.93, "refractive_index_at_589_nm_by_polarisation": {"at 34° from a": 1.77, "at 40° from c": 1.99, "at 13° from b": 2.01}, "birefringence_at_long_wavelengths": 0.176, "birefringence_at_589_nm": 0.239, "abbe_number": 15, "onset_of_direct_absorption_at_1_per_μm_eV": 3.25, "onset_above_band_gap_eV": 0.11, "onset_of_direct_absorption_at_10_per_μm_eV": 3.96, "direct_absorption_at_589_nm_per_μm": 0, "efficiency_of_an_ideal_solar_cell_0.5_μm_thick_by_direct_absorption_percent": 2.2}, "structure": {"cell": {"a": 7.817, "b": 8.636, "c": 9.919, "alpha": 109.51, "beta": 91.34, "gamma": 103.74}, "sites": [["C", "2i", 0.0884, 0.3095, 0.6487], ["C", "2i", 0.2873, 0.3627, 0.6376], ["C", "2i", 0.3174, 0.975, 0.6263], ["C", "2i", 0.3248, 0.1101, 0.7738], ["C", "2i", 0.3484, 0.5476, 0.6454], ["C", "2i", 0.4146, 0.4765, 0.9501], ["C", "2i", 0.4249, 0.0777, 0.8912], ["H", "2i", 0.0203, 0.3354, 0.5643], ["H", "2i", 0.0393, 0.1745, 0.6322], ["H", "2i", 0.0559, 0.3836, 0.7531], ["H", "2i", 0.1891, 0.1106, 0.8012], ["H", "2i", 0.2361, 0.8546, 0.629], ["H", "2i", 0.2579, 0.0012, 0.5382], ["H", "2i", 0.2913, 0.5551, 0.547], ["H", "2i", 0.3173, 0.2793, 0.5353], ["H", "2i", 0.299, 0.6309, 0.7363], ["H", "2i", 0.2982, 0.4182, 0.9933], ["H", "2i", 0.3638, 0.948, 0.8861], ["H", "2i", 0.3867, 0.588, 0.9346], ["H", "2i", 0.4121, 0.1606, 0.9989], ["H", "2i", 0.4501, 0.9605, 0.6042], ["H", "2i", 0.4353, 0.9108, 0.1244], ["H", "2i", 0.4923, 0.5947, 0.6535], ["P", "2i", 0.4117, 0.3222, 0.7726], ["Se", "1a", 0, 0, 0], ["Br", "2i", 0.0538, 0.7063, 0.9741], ["Br", "2i", 0.1664, 0.1269, 0.2614], ["Br", "2i", 0.3189, 0.6493, 0.2807]], "relaxed_in": "r²SCAN+rVV10", "starting_structure": "a measured one from the Crystallography Open Database"}, "ground_state": {"method": "r²SCAN+rVV10", "program": "dft", "energy_above_hull_meV_per_atom": 25, "magnetic_order": "none"}, "notes_on_the_results": {"notes": ["Every transition is moved up by 0.84 eV, which makes the least direct gap 3.18 eV, as in HSE06. The band gap in HSE06 is 3.14 eV, and without phonons nothing is absorbed between the two.", "The transition across r²SCAN+rVV10's least direct gap, at a point near k = (−0.52, 0.19, 0.13), is weak: its Kane energy 2|p|²/m is 0.01 eV, as a mean over polarisations. The first transition at that point whose mean Kane energy is 1 eV or more lies 1.12 eV higher.", "Some polarisation reaches 1 per μm at 3.19 eV, and each has done so by 3.93 eV. But they don't all reach it at once until 4.69 eV.", "Up to 10 eV, the mean ε₂, smoothed by 0.1 eV, has peaks of 3.5 at 4.1 eV, 3.9 at 5.0 eV and 3.7 at 8.9 eV.", "Sunlight (AM1.5G) offers 1.2 mA/cm² above the band gap of 3.14 eV, of which a film 500 nm thick on a mirror, with no reflection at its front, absorbs 0.8. With only the radiative loss of a perfect absorber with that gap, a film's efficiency would be 2.2%."]}, "run_times": {"this_property": ["HSE06 single point with band energies (55 atoms, 18 k-points, bands at 8 k-points): 32 s on 32 vCPUs (AMD EPYC).", "r²SCAN+rVV10 single point with independent-particle optics (55 atoms, 36 k-points, 220 bands, k·p interpolation between the k-points): 49 s on 16 vCPUs (AMD EPYC).", "r²SCAN+rVV10 single point with independent-particle optics (55 atoms, 36 k-points, 1 k-point for the optics, 73 empty bands): 29 s on 16 vCPUs (AMD EPYC).", "Together these used 38 vCPU-minutes."]}}